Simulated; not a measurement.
{"formula": "Cs2Np2ZrSe6", "space_group": "C2/m", "property": "relaxed structure and formation energy", "method": {"name": "r²SCAN+rVV10", "program": "dft", "known_error": "On compounds of Pa to Cm in our tests, with or without rVV10, it missed over 50 measured formation enthalpies by 0.07 to 0.08 eV per atom and 147 volumes by 2.2% on average."}, "notes": ["A learned potential took the relaxation's first steps, and DFT finished it. No distortion of lower symmetry was looked for, except any that an order of spins or orbitals brings, so the crystal may be unstable against one.", "The values with spin–orbit coupling rest on a further run, with no atom moved and the spins started along c. All the others leave it out. With Pa to Cm we haven't tested the coupling's effect on the formation energy against measurement, and it can differ much between functionals and between programs.", "The hull is built from a list of measured and predicted phases of these elements, in the same method. Most of those were relaxed by a learned potential and then loosely by DFT, which in a few left the potential's cell as it was.", "In our tests the cohesive energies of 22 transition metals missed by 0.4 eV per atom on average, and a compound carries its elements' errors in proportion.", "In our tests the cohesive energies of Th to Cm missed by up to 1 eV per atom.", "A label such as Se1 counts that element's sites, in the structure's order.", "The formation energy is relative to bcc Cs, α-Np, ω-Zr (lower in r²SCAN+rVV10 than its usual form) and trigonal Se.", "Our list of phases has no other structure of this formula, so none was compared.", "A partly filled 5f shell has several states in r²SCAN, and a calculation can end in one that is up to 0.1 eV per atom above the lowest, with another gap and another ranking of the magnetic orders.", "The moments on neptunium are the spins alone, without the orbital moment, which opposes the spin and is usually as large or larger. The real moments on neptunium, and their order, may be quite different, or they may vanish.", "Neptunium has no stable isotope, so this crystal is radioactive.", "Its two gaps alone don't show whether spin–orbit coupling has inverted the bands.", "With spin–orbit coupling a gap in r²SCAN+rVV10 is usually too narrow, unless the bands are inverted, so it needn't be nearer the real one than the gap without.", "r²SCAN+rVV10 can choose the wrong magnetic order, or give one to a crystal that really has none."], "caution": "Some of these results are doubtful; see the notes after them.", "values": {"formation_energy_eV_per_atom": -1.743, "energy_above_hull_meV_per_atom": null, "cohesive_energy_eV_per_atom": 4.8, "band_gap_eV": 0.38, "gap_is_direct": false, "least_direct_gap_eV": 0.69, "density_g_per_cm3": 5.74, "volume_Å3_per_atom": 34.32, "magnetic_order": "ferromagnetic", "kind_of_order_is_decided_in_this_method": false, "net_moment_μB_per_formula_unit": 8.0, "formation_energy_with_spin_orbit_eV_per_atom": -1.71, "band_gap_with_spin_orbit_eV": 0.25, "dimensions_of_bonding": 3, "is_polar": false, "nearest_neighbours_Å": {"Zr–Se": 2.73, "Np–Se": 2.92, "Cs–Se": 3.56}, "neighbours": {"Cs": "6 Se (2 at 3.56, 2 at 3.57 and 2 at 3.64 Å)", "Np": "6 Se (2 at 2.92 and 4 at 2.93 Å) [NpSe₆ octahedron, angles 82 to 95°]", "Zr": "6 Se at 2.73 Å [ZrSe₆ octahedron]", "Se1": "1 Zr at 2.73 Å, 2 Np at 2.92 Å and 2 Cs at 3.56 Å", "Se2": "1 Zr at 2.73 Å, 2 Np at 2.93 Å and 2 Cs at 3.57 and 3.64 Å"}, "lowest_mixture_of_other_formulas": null, "energy_above_that_mixture_meV_per_atom": null}, "structure": {"cell": {"a": 7.214, "b": 12.397, "c": 8.8, "beta": 106.37}, "sites": [["Cs", "4g", 0, 0.1711, 0], ["Np", "4h", 0, 0.3333, 0.5], ["Zr", "2c", 0, 0, 0.5], ["Se", "4i", 0.2482, 0, 0.3168], ["Se", "8j", 0.2207, 0.1556, 0.6845]], "relaxed_in": "r²SCAN+rVV10", "before_relaxation": {"source": "a calculated one from the Alexandria database", "space_group": "C2/m", "cell": {"a": 7.144, "b": 12.303, "c": 8.935, "beta": 105.65}, "sites": [["Cs", "4g", 0, 0.1684, 0], ["Np", "4h", 0, 0.3332, 0.5], ["Zr", "2c", 0, 0, 0.5], ["Se", "4i", 0.2577, 0, 0.3184], ["Se", "8j", 0.2223, 0.1592, 0.6823]]}}, "notes_on_the_results": {"notes": ["Through its 6 Se, Np shares edges with 3 Np and 3 Zr. Through its 6 Se, Zr shares edges with 6 Np. That count leaves out Cs.", "The magnetic order is undecided, since the lowest states are too close to rank with confidence.", "The band gap is indirect, from Γ to the zone-boundary point k = (0, 1, 0). Both edges of the gap belong to the majority spin. The least direct gap within one spin lies at the zone-boundary point k = (0, 1, 0). r²SCAN puts the filled 5f levels of neptunium too high and the empty ones too low, so the real gap may be much wider than r²SCAN's. Here k is in the reciprocal axes of the conventional cell.", "A run with spin–orbit coupling can settle in several states, so it was started both afresh and from the saved density of a run without the coupling. The start from the density gives the values with the coupling, since it ended 22 meV per Np atom below the fresh start, which had a gap of 0.21 eV. These starts can't rule out a still lower state. Each run that read the density was on the DFT code, and its time includes a repeat of the run that saved it."]}, "run_times": {"relaxation_and_ground_state": ["The learned potential PET-OMat, first guess at the structure, which DFT may not use (11 atoms): 8 s on 4 vCPUs (Intel Xeon).", "r²SCAN+rVV10 single point (11 atoms, 24 k-points, spin-polarised): 2.5 min on 4 vCPUs (Intel Xeon).", "r²SCAN+rVV10 single point, 16 runs (spin-polarised): from 14 s (11 atoms, 48 k-points, light settings) to 2.8 min (44 atoms, 16 k-points, light settings) on 16 vCPUs, summing to 15 min.", "r²SCAN+rVV10 relaxation (11 atoms, 48 k-points, spin-polarised, 7 steps): 3.0 min on 16 vCPUs (Intel Xeon).", "r²SCAN+rVV10 single point with band energies, 3 runs (11 atoms, spin-polarised): from 61 s (32 k-points, bands at 12 k-points) to 85 s (100 k-points, bands at 106 k-points) on 16 vCPUs, summing to 3.6 min.", "r²SCAN+rVV10+SOC single point with band energies, 2 runs (11 atoms, 32 k-points): 3.6 min (bands at 12 k-points) and 18 min (with a search for the band edges over many further k-points) on 16 vCPUs (Intel Xeon).", "r²SCAN+rVV10+SOC single point with band energies, 2 runs (11 atoms, 32 k-points): 23 min (bands at 12 k-points) and 81 min (with a search for the band edges over many further k-points) on 4 vCPUs (Intel Xeon).", "Together these used 19 vCPU-hours."]}}